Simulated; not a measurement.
{"formula": "Ag5Au", "space_group": "P-62m", "property": "optical response and colour of a metal", "method": {"name": "r²SCAN", "program": "dft", "known_error": "In our tests on 21 metals, its reflectance near 633 nm missed the measured one by 4 percentage points in the median, but by 19 to 28 in copper, TiN and AuAl₂, and in an earlier test by 38 in VN."}, "notes": ["The spectrum is that of independent particles, without local fields or spin–orbit coupling. The free electrons' damping isn't calculated, but taken as 0.1 eV. The transitions between bands are smeared by 0.1 eV, and their lifetimes, which would smooth peaks and dips, are left out.", "A reflectance is a flat surface's at normal incidence, and the colour is that of its mirror reflection in daylight. They and ε are means over polarisations. The film is free-standing and has that mean ε, and the sunlight is AM1.5G. The sphere is far smaller than the wavelength, and a value for a range is a mean over photon energy.", "r²SCAN puts the filled d bands of Ag too high, so any transitions from them begin too low, in a true metal by some tenths of an eV.", "The lowest plasmon is taken as the first energy at which ε₁ rises through zero with an ε₂ under 2, or under 5 if that zero is sharp."], "structure": {"cell": {"a": 5.016, "c": 4.779}, "sites": [["Ag", "2c", "1/3", "2/3", 0], ["Ag", "3g", 0.3322, 0, 0.5], ["Au", "1a", 0, 0, 0]], "relaxed_in": "r²SCAN", "starting_structure": "a calculated one from the Alexandria database"}, "values": {"unscreened_plasma_energy_of_free_electrons_eV": 8.22, "least_unscreened_plasma_energy_over_polarisations_eV": 8.16, "polarisation_of_plasmon_and_onset": "none, as they are those of the mean ε", "lowest_plasmon_eV": null, "interband_onset_eV": null, "reflectance_percent": {"450 nm": 79, "550 nm": 90, "633 nm": 92, "650 nm": 92}, "permittivity_at_633_nm": {"ε1": -17, "ε2": 3.3}, "interband_ε2": {"0.5 eV": 64, "0.75 eV": 15, "1 eV": 5.9, "1.25 eV": 3.3, "1.5 eV": 2.8, "2 eV": 2.3, "3 eV": 2.3, "5 eV": 4.0}, "plasmonic_quality_−ε1/ε2_at_633_nm": 5.0, "colour_CIELAB": {"L*": 96, "a*": -3, "b*": 10, "C*": 10}, "sunlight_absorbed_by_an_opaque_piece_percent": 12, "daylight_through_a_10_nm_film_percent": 54, "width_of_hyperbolic_range_eV": 0.0, "absorption_of_a_small_sphere_in_water_um2_per_um3": {"400 to 700 nm": 46, "700 to 1350 nm": 0.81}, "mean_interband_ε2_from_800_to_2500_nm": 12}, "ground_state": {"method": "r²SCAN", "program": "dft", "energy_above_hull_meV_per_atom": 7, "magnetic_order": "none"}, "notes_on_the_results": {"notes": ["The mean ε₁ first rises through zero at 6.64 eV, but with an ε₂ of 2.4 that is too damped to count as a plasmon. With such a loss a zero counts only if its width is under a fifth of its energy, and this one's width is more than that energy. The mean ε has no plasmon up to 24 eV.", "Up to 8 eV, the mean ε₂ of the transitions between bands has a local peak of 4.9 at 3.6 eV. It is already over 1 at 0.3 eV, the lowest energy that is looked at, so no onset is given.", "At 633 nm, depending on the polarisation, it reflects 90% across c and 95% along c, a contrast of 5 points.", "Between 0.5 and 5 eV, a small sphere of it in water absorbs with its most prominent peak at 2.78 eV, where its cross-section for each volume is 171 μm² per μm³ and ε is −3.3 + 1.0i for the polarisation that absorbs most. The sphere's plasmon needs ε₁ near −3.5 and a small ε₂.", "From 6.53 eV to 6.95 eV, ε₁ is negative for one polarisation and positive for another, and that is the widest of several such stretches. But to count as hyperbolic it has to be larger in size than ε₂ in both, and no such range is 0.05 eV wide. Within that stretch it comes nearest at 6.74 eV, where ε is 0.13 + 2.3i across c and −0.13 + 2.3i along c."]}, "run_times": {"this_property": ["r²SCAN single point with independent-particle optics (6 atoms, 9×9×9 k-mesh, 92 bands, k·p interpolation between the k-points): 50 s on 4 vCPUs (AMD EPYC)."]}}